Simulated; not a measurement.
{"formula": "K2PtF8", "space_group": "C2/m", "property": "band gap", "method": {"name": "HSE06, without phonons or spin–orbit coupling", "program": "dft", "known_error": "In our one test on a magnet of a 4d or 5d metal HSE06's gap was about 2 eV wider than the measured one, and in 44 magnetic insulators of 3d metals it missed by 0.7 eV on average."}, "notes": ["Whether the gap is direct is judged in the zone of the magnetic cell, which is twice as large as the crystal's primitive cell and folds its bands.", "Spin–orbit coupling, which is left out, may change this gap.", "The remaining notes are on the crystal's structure and ground state.", "The magnetic orders were compared without spin–orbit coupling, which is strong on Pt, and can change which is lowest.", "r²SCAN can choose the wrong magnetic order, or give one to a crystal that really has none."], "caution": "The crystal's structure or ground state is in some doubt; see the notes after the results.", "values": {"band_gap_eV": 1.66, "gap_type": "direct", "least_direct_gap_eV": 1.66, "band_gap_with_spin_orbit_eV": null, "sizes_of_the_largest_moments_within_atomic_spheres_μB": {"F": 0.48, "Pt": 0.44}}, "structure": {"cell": {"a": 11.014, "b": 7.98, "c": 4.914, "beta": 114.12}, "sites": [["K", "4i", 0.3316, 0, 0.695], ["Pt", "2a", 0, 0, 0], ["F", "4i", 0.1046, 0, 0.78], ["F", "4i", 0.4296, 0, 0.2948], ["F", "8j", 0.1162, 0.1653, 0.2551]], "relaxed_in": "r²SCAN", "starting_structure": "a calculated one from the Alexandria database"}, "ground_state": {"method": "r²SCAN", "program": "dft", "energy_above_hull_meV_per_atom": 37, "band_gap_eV": 0.26, "band_gap_with_spin_orbit_eV": 0.31, "magnetic_order": "antiferromagnetic", "kind_of_order_is_decided_in_this_method": false}, "notes_on_the_results": {"notes": ["HSE06 with spin–orbit coupling isn't set up here for magnets. The change that the coupling makes in r²SCAN would leave a gap of 1.71 eV, but what it does to this partly filled shell there needn't hold in HSE06.", "The remaining notes are on the crystal's structure and ground state.", "Started from a learned potential's guess instead, DFT relaxes the crystal into another form, with space group C2/m and 16.43 Å³ per atom, which is 4 meV per atom lower.", "By the formula's charges, its Pt has four 5d electrons, and in an octahedron spin–orbit coupling usually leaves such an ion with no moment (J = 0). So the real crystal may well have no moments on Pt, and no order of them. In our tests K₂OsBr₆ and Ba₂YIrO₆ kept their moments even with the coupling, though both are really non-magnetic (Warzanowski et al., doi:10.1103/PhysRevB.108.125120, 2023; and Hammerath et al., arXiv:1707.06027, 2017)."]}, "run_times": {"this_property": ["HSE06 single point with band energies, 2 runs (22 atoms, 3×3×3 k-mesh, spin-polarised): 1.9 min (bands at 8 k-points) and 3.0 min (bands at 7 k-points) on 16 vCPUs (Intel Xeon)."]}}